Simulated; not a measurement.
{"formula": "Sc2Co5Zn5", "space_group": "Pmmm", "property": "plasma frequency and Fermi velocity", "method": {"name": "r²SCAN", "program": "The DFT code and BoltzTraP2 26.3.1", "known_error": "In our tests on 28 metals, its plasma frequencies missed the measured ones by 13% in the median and were mostly too high, most of all in the magnets Fe and FeSn, at 1.7 and 2.6 times the measured."}, "notes": ["BoltzTraP2 interpolated the bands from 1368 irreducible k-points. The sums over the Fermi surface are at 300 K, without spin–orbit coupling. The plasma frequency is Drude's, unscreened. All electrons are taken to have one mean free path λ, which isn't calculated. Correlations that make electrons heavier are left out.", "These are the figures of the magnetic order that is given, and can change much with that order.", "The remaining notes are on the crystal's structure and ground state.", "r²SCAN puts the magnetic metals Cr, Fe and Co too low in energy beside many of their compounds, so one that has been made can seem unstable, most of all where that element is among its competing phases.", "r²SCAN can give a metal moments that are too large, or that the real one lacks, and can choose the wrong order."], "structure": {"cell": {"a": 4.081, "b": 4.843, "c": 8.596}, "sites": [["Sc", "1a", 0, 0, 0], ["Sc", "1g", 0, 0.5, 0.5], ["Co", "1d", 0.5, 0, 0.5], ["Co", "4v", 0.5, 0.2517, 0.2578], ["Zn", "1f", 0.5, 0.5, 0], ["Zn", "2q", 0, 0, 0.3302], ["Zn", "2r", 0, 0.5, 0.1771]], "relaxed_in": "r²SCAN", "starting_structure": "a calculated one from the Alexandria database"}, "values": {"plasma_frequency_eV": 4.04, "rms_fermi_velocity_1e5_m_per_s": 4.33, "resistivity_times_mean_free_path_1e-16_ohm_m2": 15.2, "lowest_plasma_frequency_eV": 3.02, "highest_plasma_frequency_eV": 5.2, "resistivity_times_mean_free_path_along_best_axis_1e-16_ohm_m2": 10.4, "resistivity_times_mean_free_path_along_worst_axis_1e-16_ohm_m2": 22.6, "spin_polarisation_of_current_percent": 60}, "ground_state": {"method": "r²SCAN", "program": "dft", "energy_above_hull_meV_per_atom": 94, "magnetic_order": "ferromagnetic"}, "notes_on_the_results": {"notes": ["The plasma frequency is 5.20 eV along a, 3.60 along c and 3.02 along b, with a root mean square of 4.04.", "The resistivity times λ is 10.4 × 10⁻¹⁶ Ω m² along a, 17.8 along c and 22.6 along b, with a harmonic mean of 15.2.", "The mean plasma frequency is 3.62 eV for the majority spin and 1.80 eV for the minority spin, which add in squares. In these sums the two spins have 0.20 and 0.27 states per eV and atom, with root-mean-square velocities of 5.99 and 2.53 × 10⁵ m/s. With one relaxation time, the current's spin polarisation is 60%, in favour of the majority spin."]}, "run_times": {"this_property": ["r²SCAN single point with band energies, 9 runs (12 atoms, 504 k-points, spin-polarised): from 14 s (bands at 90 k-points) to 69 s (bands at 216 k-points) on 16 vCPUs, summing to 6.0 min.", "BoltzTraP2, band interpolation and Boltzmann transport, 4 runs (12 atoms): from 7 s (19 bands, 90 irreducible k-points) to 25 s (19 bands, 1,368 irreducible k-points) on 4 vCPUs (AMD EPYC), summing to 52 s.", "Together these used 1.7 vCPU-hours."]}}